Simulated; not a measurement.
{"film": "amorphous Ga–Zn oxide (Ga:Zn = 1:2)", "defect": "one H in an oxygen vacancy", "method": "Plane-wave PAW DFT in VASP 6.6.1, with the potentials In_d, Ga_d_GW, Zn, O and H, at 450 eV, in a periodic amorphous cell of about 72 metal atoms, made self-consistent at the one k-point (¼, ¼, ¼). Each run begins with a rough one in PBEsol, which in a charged cell gives a BRMIX warning, as it starts from neutral atoms. Every run is a single point at a structure that r²SCAN relaxed in our DFT code, in a cell that a learned potential had quenched. A defect's structure is a minimum from a search about one site. It needn't be the lowest there, nor its charge the stable one. The cell has one defect for about 100 O, and a uniform background cancels any charge. Its O are matched to the perfect film's by the least movement, which also names any vacant site, and a distance from the defect is from the nearest of that site and its H. r²SCAN and LAK are meta-GGAs, and HSE06 is a screened hybrid. A hyperfine coupling, as ESR or ENDOR sees it, is between the cell's one unpaired electron and a nucleus, with the atoms at rest, scalar relativity and no spin–orbit coupling. It has an isotropic (Fermi contact) part and a dipolar one, and its principal values include both. The core's polarisation is included for O, and left out for the metals. The nuclear g-factors are 5.586 for ¹H, −0.758 for ¹⁷O, 1.231 for ¹¹⁵In, 1.344 for ⁶⁹Ga and 0.350 for ⁶⁷Zn, from PySCF's table. An atom's spin is that within its own sphere, so the atoms' spins add up to less than one, and H's small sphere holds only about 37% of a neutral H atom's. The spread is the share of the atoms over which the spin lies, by the participation ratio of their spins' sizes. The pattern's standard deviation is that in field of all the ESR lines together, resolved splittings included, from the couplings of all the cell's In, Ga and H, taken as those isotopes, over all directions, at a g of 2 and in a much greater field. It isn't one line's width, and where one nucleus gives most of it, ESR may see separate lines. In, Ga and Zn count as bonded to O within 2.65, 2.35 and 2.5 Å, and to H within 2.45, 2.2 and 2.25, and H to O within 1.3.", "film's_making": "The film is modelled by 7 cubic, periodic and stoichiometric cells of 156 atoms, with no surface and no hydrogen of their own. A learned potential cooled each from a melt, at 30 K/ps from 1,900 to 700 K, at no pressure. Most compositions were cooled more slowly, but those like this one then tend to crystallise. 1 more of this film's cells was dropped for beginning to crystallise. r²SCAN relaxed the cells to zero pressure, though a cube keeps a shear stress of about 1 GPa, and aged them: it put a vacancy (neutral, and +2) or a proton at each O, or a hydride beside each metal atom, relaxed, undid that and relaxed again, and kept any form that was over 0.04 eV lower with no O–O or metal–metal bond. A wider search can still find lower ones. A sputtered or ALD film isn't made so, and its structure may differ.", "known_errors": "Such a form is almost never the stable one, and many sites have none. Of about 2,100, 99% lay over the mean of the two neighbouring charges in HSE06, and a neutral H atom by 1.7 to 3.2 eV. In eight small radicals in r²SCAN, each element's largest principal values were on average within 3% of those of PySCF with all electrons. In another, whose spin lies in a p orbital of O, r²SCAN's isotropic part there was 50% too large, and HSE06's 4%. At a Zn with spin in its d shell, the core's term that is left out can exceed the isotropic coupling. In six defects' cells in r²SCAN, four k-points moved the largest isotropic coupling by at most 3%, though in three the gap closed, so a larger cell, which wasn't tried, might not hold the electron so. LAK's and HSE06's values are at r²SCAN's structure, and would differ at their own. No second code has repeated a film.", "lab_check": "Against the largest principal values at ten nuclei, of interstitial Zn in ZnSe, H in CaF₂, muonium in MgO and the radicals ZnH, GaO and InO, HSE06's median miss was 5%, with eight within 30%, which passes our bars of 15% and three quarters. r²SCAN's was 5%, and LAK's 6%. But the only Ga and In among them, in GaO and InO, were 46 and 68% too small in HSE06, 30 and 44% in r²SCAN, and 10 and 12% in LAK. We found no measured coupling of a vacancy, or in a film.", "series": "Hyperfine couplings: single H atoms in oxygen vacancies in amorphous Ga–Zn oxide (Ga:Zn = 1:2)", "cell": {"name": "cell 5, site 116", "atoms_with_no_defect": "Ga24 Zn48 O84", "side_Å": 12.67, "film's_density_g/cm³": 5.14}, "charge": "0", "hydrogen_is": "H on metal", "metals_about_the_vacant_site_in_the_perfect_film": "Ga2Zn", "atoms_within_4_Å_of_the_defect_or_described_below,_by_their_numbers_in_this_cell,_xyz_in_Å": "the vacant site: -0.37 -0.33 0.36; H 155: 0.00 0.00 0.00; Ga 1: -0.33 0.22 -1.61; Zn 46: 1.39 -0.46 1.01; Ga 13: -1.19 -0.68 2.11; Zn 35: -2.54 -1.46 -0.26; O 148: 0.13 2.55 -0.01; O 76: 0.56 -0.79 2.75; O 142: 0.35 -1.44 -2.20; O 122: 1.82 1.05 -1.63; O 132: -2.25 -0.07 -1.54; O 151: 2.74 -1.26 -0.08; Ga 20: 0.76 2.43 1.73; O 139: -0.52 1.63 2.73; O 114: 2.23 1.25 1.77; O 84: -1.79 -3.22 -0.44; O 130: -2.71 0.19 2.67; O 103: -0.39 1.22 -3.21; O 96: -2.07 -2.35 2.62; Zn 48: 2.29 -1.79 -1.96; Zn 52: -1.10 -3.59 1.46; Ga 6: 1.66 2.88 -1.24; Zn 33: -0.32 -3.30 -1.70; Zn 40: 3.63 0.45 -1.01; O 116: 0.73 -3.58 2.04; O 87: -4.09 -1.46 0.78; Zn 62: -2.35 2.28 2.63; Ga 3: -1.29 3.77 -0.09; Zn 43: -2.20 -3.19 4.41", "about_this_form": ["A wider search in r²SCAN has since found a lower form at this site and charge.", "In r²SCAN this form's highest filled level lies over the conduction edge or within 0.3 eV of it, so in a larger cell the band may take its electrons."], "electrons": "one more than O²⁻, OH⁻, H⁻ and H₂ need", "spin's_spread": {"r²SCAN": 0.041, "LAK": 0.039, "HSE06": 0.035}, "atom_with_the_most_spin_in_its_sphere": {"r²SCAN": "Ga 13", "LAK": "Ga 13", "HSE06": "Ga 13"}, "nuclei,_which_are_any_H_and_the_atoms_with_the_most_spin_or_contact_density": [{"nucleus": "¹H of atom 155", "neighbours_(and_how_many_O_each_metal_has)": "Ga at 1.66 Å (4 O), Zn at 1.78 Å (3 O); nearest O at 2.56 and 2.65 Å", "spin_in_s,_p_and_d": {"r²SCAN": "0.014 0.002 0.000", "LAK": "0.013 0.002 0.000", "HSE06": "0.011 0.002 0.000"}, "isotropic_coupling_MHz": {"r²SCAN": 55.6, "LAK": 52.5, "HSE06": 45.4}, "principal_values_MHz": {"r²SCAN": [47.8, 50.7, 68.4], "LAK": [44.3, 47.3, 65.8], "HSE06": [37.0, 39.8, 59.5]}}, {"nucleus": "⁶⁹Ga of atom 13", "neighbours": "O at 1.85, 1.87 and 1.95 Å; nearest metal Zn at 2.81 Å", "from_the_defect_Å": 1.97, "in_the_perfect_film": "O at 1.84, 1.88, 1.90, 2.00 and 2.14 Å; nearest metal Zn at 2.73 Å", "moved_from_there_Å": 0.34, "spin_in_s,_p_and_d": {"r²SCAN": "0.119 0.107 0.011", "LAK": "0.125 0.111 0.010", "HSE06": "0.125 0.112 0.013"}, "isotropic_coupling_MHz": {"r²SCAN": 2343, "LAK": 2455, "HSE06": 2436}, "principal_values_MHz": {"r²SCAN": [2272, 2277, 2481], "LAK": [2377, 2382, 2605], "HSE06": [2360, 2365, 2583]}}, {"nucleus": "¹⁷O of atom 76", "neighbours_(and_how_many_O_each_metal_has)": "Ga at 1.87 Å (3 O), Zn at 1.94 Å (4 O), Zn at 1.95 Å (3 O)", "from_the_defect_Å": 2.6, "in_the_perfect_film": "Ga at 1.90 Å (5 O), Zn at 1.92 Å (4 O), Zn at 2.02 Å (4 O), Zn at 2.30 Å (5 O)", "moved_from_there_Å": 0.2, "spin_in_s,_p_and_d": {"r²SCAN": "0.005 0.051 0.000", "LAK": "0.005 0.053 0.000", "HSE06": "0.005 0.053 0.000"}, "isotropic_coupling_MHz": {"r²SCAN": -44.6, "LAK": -45.6, "HSE06": -44.0}, "principal_values_MHz": {"r²SCAN": [-33.8, -34.2, -65.8], "LAK": [-35.1, -35.6, -66.2], "HSE06": [-32.6, -33.1, -66.2]}}, {"nucleus": "⁶⁷Zn of atom 35", "neighbours": "O at 1.87, 1.91 and 1.92 Å; nearest metal Ga at 2.84 Å", "from_the_defect_Å": 2.53, "in_the_perfect_film": "O at 1.89, 1.92, 1.96 and 2.20 Å; nearest metal Ga at 2.75 Å", "moved_from_there_Å": 0.97, "spin_in_s,_p_and_d": {"r²SCAN": "0.011 0.028 0.015", "LAK": "0.010 0.028 0.015", "HSE06": "0.013 0.030 0.013"}, "isotropic_coupling_MHz": {"r²SCAN": 50.3, "LAK": 41.0, "HSE06": 54.2}, "principal_values_MHz": {"r²SCAN": [43.1, 44.2, 63.8], "LAK": [33.2, 34.4, 55.5], "HSE06": [46.8, 47.7, 68.0]}}, {"nucleus": "¹⁷O of atom 130", "neighbours_(and_how_many_O_each_metal_has)": "Ga at 1.85 Å (3 O), Ga at 1.97 Å (6 O), Zn at 2.02 Å (4 O), Zn at 2.12 Å (4 O)", "from_the_defect_Å": 3.33, "in_the_perfect_film": "Ga at 1.84 Å (5 O), Ga at 1.93 Å (6 O), Zn at 2.05 Å (4 O), Zn at 2.11 Å (4 O)", "moved_from_there_Å": 0.16, "spin_in_s,_p_and_d": {"r²SCAN": "0.005 0.044 0.000", "LAK": "0.005 0.047 0.000", "HSE06": "0.005 0.044 0.000"}, "isotropic_coupling_MHz": {"r²SCAN": -46.1, "LAK": -47.2, "HSE06": -45.6}, "principal_values_MHz": {"r²SCAN": [-36.7, -37.0, -64.7], "LAK": [-37.9, -38.0, -65.8], "HSE06": [-36.0, -36.2, -64.6]}}, {"nucleus": "⁶⁹Ga of atom 1", "neighbours": "O at 1.88, 1.89, 1.94 and 2.30 Å; H at 1.66 Å; nearest metal Zn at 2.96 Å", "from_the_defect_Å": 1.66, "in_the_perfect_film": "O at 1.86, 1.86, 1.91 and 1.92 Å; nearest metal Zn at 3.03 Å", "moved_from_there_Å": 0.42, "spin_in_s,_p_and_d": {"r²SCAN": "0.021 0.019 0.002", "LAK": "0.021 0.019 0.001", "HSE06": "0.022 0.019 0.002"}, "isotropic_coupling_MHz": {"r²SCAN": 422, "LAK": 411, "HSE06": 419}, "principal_values_MHz": {"r²SCAN": [409, 410, 446], "LAK": [398, 398, 436], "HSE06": [407, 407, 444]}}, {"nucleus": "⁶⁷Zn of atom 43", "neighbours": "O at 1.94, 1.95, 1.98 and 2.17 Å; nearest metal Ga at 3.01 Å", "from_the_defect_Å": 5.29, "in_the_perfect_film": "O at 1.95, 1.97, 2.05 and 2.11 Å; nearest metal Ga at 2.96 Å", "moved_from_there_Å": 0.15, "spin_in_s,_p_and_d": {"r²SCAN": "0.007 0.003 0.003", "LAK": "0.006 0.003 0.003", "HSE06": "0.006 0.003 0.002"}, "isotropic_coupling_MHz": {"r²SCAN": 33.1, "LAK": 28.7, "HSE06": 27.6}, "principal_values_MHz": {"r²SCAN": [31.9, 32.8, 34.6], "LAK": [27.5, 28.3, 30.2], "HSE06": [26.6, 27.1, 29.1]}}], "ESR_pattern's_standard_deviation_mT": {"whole": {"r²SCAN": 95.2, "LAK": 99.5, "HSE06": 98.8}, "without_the_nucleus_that_adds_most": {"r²SCAN": 16.9, "LAK": 16.5, "HSE06": 16.8}}, "run_times": ["r²SCAN single point with spin, and hyperfine couplings, in VASP (156 atoms): 1,708 s on 16 vCPUs (AMD EPYC).", "LAK single point with spin, and hyperfine couplings, in VASP (156 atoms): 1,494 s on 16 vCPUs (Intel Xeon).", "HSE06 single point with spin, and hyperfine couplings, in VASP (156 atoms): 3,177 s on 32 vCPUs (AMD EPYC)."]}